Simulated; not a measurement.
{"formula": "YFe2Ge2", "space_group": "I4/mmm", "property": "plasma frequency and Fermi velocity", "method": {"name": "r²SCAN", "program": "The DFT code and BoltzTraP2 26.3.1", "known_error": "In our tests on 28 metals, its plasma frequencies missed the measured ones by 13% in the median and were mostly too high, most of all in the magnets Fe and FeSn, at 1.7 and 2.6 times the measured."}, "notes": ["BoltzTraP2 interpolated the bands from 556 irreducible k-points. The sums over the Fermi surface are at 300 K, without spin–orbit coupling. The plasma frequency is Drude's, unscreened. All electrons are taken to have one mean free path λ, which isn't calculated. Correlations that make electrons heavier are left out.", "These are the figures of the magnetic order that is given, and can change much with that order.", "The remaining notes are on the crystal's structure and ground state.", "r²SCAN can give a metal moments that are too large, or that the real one lacks, and can choose the wrong order."], "structure": {"cell": {"a": 3.919, "c": 10.878}, "sites": [["Y", "2a", 0, 0, 0], ["Fe", "4d", 0, 0.5, 0.25], ["Ge", "4e", 0, 0, 0.3857]], "relaxed_in": "r²SCAN", "starting_structure": "a calculated one from the Materials Project"}, "values": {"plasma_frequency_eV": 3.91, "rms_fermi_velocity_1e5_m_per_s": 5.64, "resistivity_times_mean_free_path_1e-16_ohm_m2": 20.1, "lowest_plasma_frequency_eV": 3.7, "highest_plasma_frequency_eV": 4.28, "resistivity_times_mean_free_path_along_best_axis_1e-16_ohm_m2": 19.1, "resistivity_times_mean_free_path_along_worst_axis_1e-16_ohm_m2": 20.7, "spin_polarisation_of_current_percent": 64}, "ground_state": {"method": "r²SCAN", "program": "dft", "energy_above_hull_meV_per_atom": 0, "magnetic_order": "ferromagnetic"}, "notes_on_the_results": {"notes": ["The plasma frequency is 3.70 eV in the ab plane and 4.28 along c, with a root mean square of 3.91.", "The resistivity times λ is 20.7 × 10⁻¹⁶ Ω m² in the ab plane and 19.1 along c, with a harmonic mean of 20.1.", "The mean plasma frequency is 3.54 eV for the majority spin and 1.65 eV for the minority spin, which add in squares. In these sums the two spins have 0.14 and 0.16 states per eV and atom, with root-mean-square velocities of 7.44 and 3.28 × 10⁵ m/s. With one relaxation time, the current's spin polarisation is 64%, in favour of the majority spin."]}, "run_times": {"this_property": ["r²SCAN single point with band energies (5 atoms, 1,568 k-points, bands at 89 k-points, spin-polarised): 39 s on 4 vCPUs (Intel Xeon).", "r²SCAN single point with band energies, 4 runs (5 atoms, 1,568 k-points, spin-polarised): from 19 s (bands at 320 k-points) to 30 s (bands at 556 k-points) on 16 vCPUs, summing to 92 s.", "BoltzTraP2, band interpolation and Boltzmann transport, 3 runs (5 atoms, 8 bands): from 11 s (89 irreducible k-points) to 12 s (556 irreducible k-points) on 4 vCPUs (AMD EPYC), summing to 35 s.", "Together these used 29 vCPU-minutes."]}}